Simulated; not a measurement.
{"formula": "GaAlN2", "space_group": "P3m1", "property": "point defect", "of": {"defect": "Al vacancy"}, "method": {"name": "r²SCAN supercell at one k-point, searched from several starting structures in PBEsol, corrected for its size, and set against HSE06's band edges", "program": "VASP 6.6.1, with our DFT code for the band edges and the permittivity, and pydefect 0.10.1 for the correction", "known_error": "This sort of defect wasn't checked systematically, but donors' levels deeper than 0.1 eV were 0.4 eV from measured ones on average, and anion vacancies' 0.6 eV; formation energies were 0.5 eV off for Schottky and Frenkel pairs, nearly all in halides, and a like calculation of neutral oxygen vacancies was 0.8 eV off."}, "notes": ["Charges from +3 to −3 were calculated, in a supercell of 64 atoms whose images lie 9.8 Å apart. There, at one mean-value k-point, away from Γ, VASP relaxed 42 defect structures with PBEsol, and then, with r²SCAN, the best at each charge that the defect held. A relaxation stops, often at its first step in the second functional, once it is predicted to gain under 4 meV more in the first or 8 meV in the second, and that gain is counted. One that runs out of steps may have up to 50 meV left. The size correction (after Kumagai and Oba) uses a static permittivity of 8.6 to 9.7 by axis.", "At a charge of −1 or above, the vacancy's holes can bond the anions around it in many ways. So further starting structures brought those anions together, or moved one towards the empty site. The most promising new structures, if any, were also relaxed in r²SCAN, and count where it finds them clearly lower. A still lower one isn't ruled out.", "The remaining notes are on the crystal's structure and ground state.", "The gap in r²SCAN is typically 20 to 30% too narrow, by our tests."], "caution": "Some of these results are doubtful; see the notes after them.", "values": {"stable_charges": null, "transition_levels": null, "formation_energy_with_fermi_level_at_valence_band_top_eV": null, "formation_energy_with_fermi_level_in_mid_gap_eV": null}, "structure": {"cell": {"a": 3.143, "c": 5.093}, "sites": [["Ga", "1a", 0, 0, 0], ["Al", "1b", "1/3", "2/3", 0.498], ["N", "1a", 0, 0, 0.3851], ["N", "1b", "1/3", "2/3", 0.8698]], "relaxed_in": "r²SCAN", "starting_structure": "a calculated one from the Materials Project"}, "ground_state": {"method": "r²SCAN", "program": "our DFT code", "energy_above_hull_meV_per_atom": 8, "magnetic_order": "none"}, "notes_on_the_results": {"notes": ["The band edges are HSE06's, by our DFT code, 4.2 eV apart. Aligned by the mean electrostatic potential, HSE06's valence-band top lies 0.61 eV below r²SCAN's, and its conduction-band bottom 0.21 eV above r²SCAN's, whose gap is 3.39 eV with the supercell's settings. Unless it is said below, a deep level stays put while those edges move, so its depth changes by that edge's shift.", "The defect's levels aren't settled, since at a charge of −1 a run didn't finish or didn't settle.", "The study goes on without counting those runs of the defect, so none of the numbers below is settled. That leaves no calculated state at a charge of −1, though one there may be stable. It may lie far lower, so any formation energy below may be far too high, and any charge beyond those that were calculated is a guess. As the Fermi level rises through the gap, the defect's charge goes from +1 to −2, then −3. (+1/−2) isn't settled: at a charge of 0, a further hole may well be held like the one before it, but this method can't show by how much. The charge of +1 may not be stable at all, since the state at a charge of −1 may lie lower. (−2/−3) lies 2.82 eV above the valence-band top and 1.39 eV below the conduction-band bottom: its hole traps itself on a single N (one with 2 Al and 1 Ga neighbours). That comes from the closed shell's own orbital, counted from the band edge, which avoids the self-interaction that spreads such a carrier. This level moves with that edge, so HSE06's shift is no part of its depth.", "At a charge of −3, its 4 nearest N (at first 1.90 Å away) move about 0.25 Å outwards. At a charge of +1, one N atom nearby moves 2.1 Å, into the empty site, and then has 3 N at 1.56 Å. At a charge of −2 the defect has the trapped hole. 70% of its orbital is on one N. The N's 2 bonds to Al, of 1.80 Å, lengthen by 0.07 Å, and its bond to Ga, of 1.86 Å, lengthens by 0.07 Å.", "Formation energy, not settled: 6.69 eV with the Fermi level in mid-gap (6.98 eV at the valence-band top and 1.08 eV at the conduction-band bottom), under the conditions of growth that favour the defect most, with a chemical potential, counted from the element at 0 K, of −2.23 eV for Al, in equilibrium with N₂ gas at 1000 K and 1 bar and solid AlN from the Materials Project. Under the conditions that favour it least, it costs 0.28 eV more. These energies put the crystal 8 meV per atom above its competing phases of other formulas, which is within the functional's error, so it is taken as level with them, which narrows the chemical potentials' range or fixes them.", "At a charge of −2 the defect can capture an electron from the conduction-band bottom, which frees 1.39 eV. Its luminescence isn't settled, since its levels aren't, so these numbers are only for information. The atoms then move, by 1.2 amu^½ Å in mass-weighted distance, and give 0.58 eV to phonons, so the emission peaks at 0.81 eV. Of that relaxation, 0.19 eV is the correction for the cell's size, mostly for the ions' polarisation beyond it. The motion and its forces are only those within the cell. By the forces that set off that motion, the phonons' mean energy is 73 meV, and so the Huang–Rhys factor is 7.9. That makes the band 0.49 eV wide at half its height in the cold, and 0.52 eV at 300 K. The two states' parabolas cross 0.28 eV up, which is the classical barrier to capture without light. Any error in HSE06's gap passes into these energies.", "These further numbers aren't settled. States at a charge of +3 and 0 aren't counted, since this method can't put a further, loosely held hole on the same footing as the trapped first one. If they are counted, then by r²SCAN's own states, at +3, +2, +1, 0, −2 and −3, without the trapped one, (+3/0) lies 0.70 eV above the valence-band top, and (0/−2) lies 2.00 eV above the valence-band top.", "At a charge of +1 it has in effect become N on Al's site beside a vacancy of N. No barrier to that change was calculated, so a plain vacancy may persist, with other levels. Only the nearest neighbours are listed, so longer bonds may be left out."]}, "run_times": {"this_property": ["Our DFT code, r²SCAN single point (4 atoms, 243 k-points): 3 s on 4 vCPUs (AMD EPYC 9R45).", "Our DFT code, HSE06 single point (4 atoms, 144 k-points): 5 s on 16 vCPUs (AMD EPYC).", "Our DFT code, r²SCAN single point with band energies (4 atoms, 450 k-points, bands at 4 k-points): 4 s on 4 vCPUs (AMD EPYC).", "Our DFT code, r²SCAN DFPT Γ-point phonons, permittivity and Born charges with their ground state (4 atoms, 243 k-points, further k-points of its own for the field's response): 25 s on 4 vCPUs (Intel Xeon Platinum 8259CL).", "pydefect, finite-size charge corrections, 48 runs: 2 to 4 s each on 4 vCPUs, summing to 2.2 min.", "Its runs, timed or not, include those on the perfect crystal, and any on an element, but not those behind its hull of competing phases."]}}